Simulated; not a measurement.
{"material": "amorphous Zr₀.₇La₀.₃O₁.₁₃N₀.₄₈ on monolayer MoS₂", "family": "amorphous insulators on monolayer channels", "design": {"channel": "MoS2", "host": "Zr", "guest": "La", "share": 0.3, "nitrogen": 0.3}, "what": "one cell of amorphous Zr₀.₇La₀.₃O₁.₁₃N₀.₄₈", "formula": "La11Zr26N17O43", "method": "Quenched from the melt with the learned potential PET-MAD, which also gave the vibrations, and relaxed with its cell in r²SCAN (our DFT code). The gap with vibrations is from one snapshot, so its difference from the gap at rest is noisy. A gap is at Γ. It passes over one filled level for every 20 anions, and up to as many empty ones that are spread over fewer than ten atoms. The optical permittivity is from r²SCAN in VASP.", "check_against_measurements": {"summary": "This method failed its check, against 20 barriers for holes by photoemission on MoS₂ and WS₂ of one or more layers. A change of insulator was 1.31 eV off (root mean square), where 0.5 was allowed and predicting no change gives 1.28. The values were 1.0 eV off, and the worst, one each of TiO₂ and ZnO, 2.5 eV. Three changes of channel on silica were 0.95 eV off, against 0.57. Six conduction edges by internal photoemission were from 0.4 eV too low to 1.4 eV too high. These figures are from before hydrogen was tethered to the anions in the melt. The channel's gap, which the barrier for electrons subtracts, is unchecked, as are the density, the permittivity and the bonds.", "properties": {}}, "caveats": ["By our own rule, a cell is partly crystallised if its cations' strongest Bragg peak is over half a perfect crystal's. Glassy ones have 0.15 to 0.4 of it, and some lie between.", "The hybrid's gaps of these glasses can miss those of real films by about 2 eV either way. Silica's is 9.9 eV against a measured 8.9 (Afanas'ev and Stesmans, 2000)."], "quench_ps": 14.1, "partly_crystallised": false, "density_g_cm3": 5.686, "optical_permittivity_zz": 5.416, "gap_ev": {"r2scan": 2.998, "hse06": 3.785, "dielectric_dependent_pbe0": 4.022, "dielectric_dependent_pbe0_with_vibrations": 3.441}, "cations": {"La": {"anions_around": 6.909, "median_bond_angstrom": 2.515}, "Zr": {"anions_around": 5.885, "median_bond_angstrom": 2.144}}, "largest_force_left_ev_angstrom": 0.054, "structure_from_learned_potential": {"lattice_angstrom": [[11.179, 0.0, 0.0], [0.0, 11.179, 0.0], [0.0, 0.0, 11.179]], "sites_fractional": [["N", 0.1657, 0.584, 0.1516], ["La", 0.625, 0.9075, 0.4379], ["O", 0.2132, 0.2963, 0.8902], ["O", 0.1231, 0.051, 0.0267], ["Zr", 0.3238, 0.4991, 0.1842], ["O", 0.4402, 0.3691, 0.5005], ["O", 0.5731, 0.3027, 0.9423], ["Zr", 0.5093, 0.0668, 0.1441], ["O", 0.2883, 0.8038, 0.8761], ["N", 0.0541, 0.8241, 0.8695], ["O", 0.6448, 0.7013, 0.936], ["O", 0.8156, 0.4439, 0.3348], ["N", 0.0765, 0.421, 0.3728], ["O", 0.8209, 0.9435, 0.3548], ["La", 0.6692, 0.4001, 0.6973], ["Zr", 0.8188, 0.06, 0.197], ["O", 0.3841, 0.4453, 0.0154], ["O", 0.9571, 0.0506, 0.8096], ["Zr", 0.0532, 0.2052, 0.9327], ["Zr", 0.8881, 0.8827, 0.7111], ["N", 0.0875, 0.0178, 0.3313], ["O", 0.063, 0.2379, 0.7437], ["Zr", 0.8936, 0.1926, 0.6924], ["Zr", 0.1214, 0.5972, 0.3481], ["Zr", 0.4679, 0.1786, 0.4437], ["O", 0.8654, 0.195, 0.3153], ["N", 0.3623, 0.137, 0.0583], ["O", 0.9893, 0.1858, 0.5248], ["O", 0.908, 0.6929, 0.7162], ["O", 0.9018, 0.2995, 0.8788], ["O", 0.6271, 0.2563, 0.405], ["O", 0.3081, 0.3295, 0.2674], ["Zr", 0.6239, 0.8783, 0.9732], ["La", 0.187, 0.1796, 0.207], ["O", 0.1906, 0.5828, 0.8269], ["Zr", 0.191, 0.8902, 0.739], ["Zr", 0.2632, 0.3772, 0.4541], ["O", 0.4723, 0.7673, 0.3856], ["N", 0.9763, 0.719, 0.309], ["Zr", 0.1559, 0.6921, 0.9604], ["Zr", 0.3845, 0.8028, 0.2223], ["O", 0.6272, 0.0636, 0.9604], ["N", 0.2773, 0.165, 0.5036], ["O", 0.8282, 0.034, 0.6091], ["N", 0.8041, 0.8659, 0.8804], ["Zr", 0.6976, 0.3272, 0.259], ["Zr", 0.9529, 0.9499, 0.9651], ["O", 0.6705, 0.166, 0.1638], ["N", 0.4532, 0.9032, 0.076], ["N", 0.874, 0.3763, 0.6104], ["Zr", 0.8423, 0.672, 0.9009], ["La", 0.3471, 0.4957, 0.7389], ["Zr", 0.29, 0.9676, 0.9803], ["O", 0.7464, 0.8149, 0.5983], ["N", 0.8841, 0.1156, 0.039], ["Zr", 0.7453, 0.2232, 0.9659], ["O", 0.7753, 0.5239, 0.8341], ["La", 0.85, 0.6434, 0.5119], ["Zr", 0.0917, 0.8566, 0.2411], ["O", 0.4385, 0.6453, 0.1617], ["La", 0.5984, 0.5106, 0.0158], ["O", 0.5388, 0.8882, 0.8121], ["Zr", 0.3865, 0.2807, 0.9466], ["La", 0.5926, 0.7078, 0.7221], ["O", 0.7123, 0.709, 0.3592], ["Zr", 0.8143, 0.767, 0.2257], ["La", 0.0224, 0.4639, 0.754], ["O", 0.5414, 0.0646, 0.5577], ["La", 0.9585, 0.4715, 0.1298], ["Zr", 0.309, 0.7132, 0.4958], ["Zr", 0.9469, 0.0256, 0.4628], ["N", 0.0657, 0.9386, 0.5821], ["O", 0.7222, 0.202, 0.7702], ["N", 0.4515, 0.04, 0.3156], ["O", 0.6923, 0.9126, 0.1578], ["La", 0.5398, 0.5529, 0.404], ["O", 0.3075, 0.8729, 0.5933], ["N", 0.2389, 0.8216, 0.3499], ["Zr", 0.9287, 0.335, 0.4377], ["N", 0.2055, 0.3888, 0.6273], ["N", 0.3103, 0.5558, 0.3732], ["O", 0.9956, 0.5812, 0.9509], ["O", 0.4306, 0.638, 0.6055], ["La", 0.5388, 0.084, 0.7622], ["O", 0.2144, 0.8345, 0.1022], ["O", 0.9314, 0.8969, 0.1415], ["O", 0.8119, 0.6455, 0.0945], ["O", 0.671, 0.564, 0.5688], ["Zr", 0.2361, 0.2156, 0.6894], ["O", 0.4071, 0.2632, 0.7579], ["O", 0.0684, 0.2989, 0.0885], ["Zr", 0.2184, 0.983, 0.468], ["O", 0.1427, 0.6536, 0.5254], ["O", 0.5616, 0.4385, 0.2246], ["N", 0.2619, 0.0406, 0.8035], ["O", 0.5368, 0.5221, 0.8053], ["O", 0.7673, 0.3706, 0.0831]]}, "structure_after_r2scan": {"lattice_angstrom": [[11.294, -0.236, 0.145], [-0.236, 11.277, 0.062], [0.145, 0.062, 11.073]], "sites_fractional": [["N", 0.1687, 0.593, 0.1465], ["La", 0.6194, 0.9078, 0.4343], ["O", 0.2217, 0.2925, 0.8908], ["O", 0.1218, 0.0584, 0.026], ["Zr", 0.3181, 0.5034, 0.1769], ["O", 0.4414, 0.3685, 0.479], ["O", 0.5771, 0.2983, 0.9464], ["Zr", 0.5078, 0.0673, 0.1404], ["O", 0.282, 0.8119, 0.8772], ["N", 0.0489, 0.823, 0.8761], ["O", 0.6453, 0.701, 0.9366], ["O", 0.8252, 0.4342, 0.3242], ["N", 0.0784, 0.4191, 0.3723], ["O", 0.8206, 0.9406, 0.3567], ["La", 0.6723, 0.3984, 0.7001], ["Zr", 0.8162, 0.0547, 0.1969], ["O", 0.3885, 0.4444, 0.0128], ["O", 0.9613, 0.0539, 0.8078], ["Zr", 0.0511, 0.2101, 0.9321], ["Zr", 0.8853, 0.8899, 0.7053], ["N", 0.0915, 0.0152, 0.3338], ["O", 0.0675, 0.2461, 0.7439], ["Zr", 0.8976, 0.1957, 0.6953], ["Zr", 0.1192, 0.5961, 0.3505], ["Zr", 0.4715, 0.1745, 0.4501], ["O", 0.8807, 0.1784, 0.3204], ["N", 0.3624, 0.1359, 0.0602], ["O", 0.9945, 0.1916, 0.5267], ["O", 0.9041, 0.7009, 0.7118], ["O", 0.903, 0.2983, 0.8756], ["O", 0.637, 0.2544, 0.4164], ["O", 0.2979, 0.3354, 0.2567], ["Zr", 0.6249, 0.8743, 0.9745], ["La", 0.1732, 0.1855, 0.2048], ["O", 0.1943, 0.5901, 0.8246], ["Zr", 0.183, 0.8915, 0.7438], ["Zr", 0.2663, 0.3771, 0.4499], ["O", 0.4628, 0.7697, 0.3833], ["N", 0.9711, 0.7103, 0.3069], ["Zr", 0.1536, 0.6932, 0.9615], ["Zr", 0.3767, 0.7952, 0.2182], ["O", 0.6289, 0.0604, 0.965], ["N", 0.2802, 0.1605, 0.508], ["O", 0.8295, 0.0388, 0.6094], ["N", 0.8054, 0.8663, 0.8813], ["Zr", 0.6945, 0.326, 0.2609], ["Zr", 0.9514, 0.9526, 0.9636], ["O", 0.6752, 0.1625, 0.1685], ["N", 0.4499, 0.9041, 0.0781], ["N", 0.8778, 0.3799, 0.6099], ["Zr", 0.8478, 0.6746, 0.8974], ["La", 0.3499, 0.4938, 0.7499], ["Zr", 0.2841, 0.9732, 0.9818], ["O", 0.744, 0.8171, 0.5969], ["N", 0.8844, 0.1154, 0.0377], ["Zr", 0.7478, 0.2223, 0.9682], ["O", 0.7748, 0.5249, 0.8379], ["La", 0.8455, 0.6483, 0.511], ["Zr", 0.0888, 0.8536, 0.2455], ["O", 0.4419, 0.6435, 0.1612], ["La", 0.6058, 0.5091, 0.0163], ["O", 0.5437, 0.8852, 0.8143], ["Zr", 0.3918, 0.2802, 0.9475], ["La", 0.5945, 0.7061, 0.7226], ["O", 0.7065, 0.7073, 0.3581], ["Zr", 0.8135, 0.7636, 0.2229], ["La", 0.0309, 0.4708, 0.7406], ["O", 0.5405, 0.0573, 0.5622], ["La", 0.9547, 0.4743, 0.1289], ["Zr", 0.3028, 0.7118, 0.5012], ["Zr", 0.9437, 0.036, 0.4565], ["N", 0.0584, 0.9409, 0.5862], ["O", 0.7243, 0.2004, 0.7716], ["N", 0.4651, 0.0465, 0.3195], ["O", 0.6945, 0.9037, 0.1588], ["La", 0.5351, 0.559, 0.4013], ["O", 0.2946, 0.8679, 0.5946], ["N", 0.2306, 0.8144, 0.3525], ["Zr", 0.9291, 0.3331, 0.4354], ["N", 0.2187, 0.3891, 0.6278], ["N", 0.3048, 0.5566, 0.3711], ["O", 0.9956, 0.5827, 0.946], ["O", 0.4265, 0.6404, 0.6063], ["La", 0.5397, 0.081, 0.7664], ["O", 0.2103, 0.8401, 0.1046], ["O", 0.9333, 0.8982, 0.1441], ["O", 0.8107, 0.6429, 0.0924], ["O", 0.6675, 0.5599, 0.5672], ["Zr", 0.2415, 0.2147, 0.6926], ["O", 0.4153, 0.2608, 0.7563], ["O", 0.063, 0.3057, 0.0853], ["Zr", 0.2108, 0.981, 0.4713], ["O", 0.1337, 0.644, 0.53], ["O", 0.5699, 0.4369, 0.2288], ["N", 0.2603, 0.043, 0.8032], ["O", 0.5405, 0.5184, 0.8052], ["O", 0.7695, 0.3685, 0.0823]]}, "run_times": ["r²SCAN and HSE06 on the channel in our DFT code, 2 runs (3 to 12 atoms): 8 to 30 s each on 16 vCPUs (AMD EPYC, Intel Xeon).", "melt, quench and vibrations of the glass with PET-MAD, 6 runs (97 atoms): 1,765 to 2,330 s each on 4 vCPUs (AMD EPYC).", "r²SCAN relaxation of the glass in our DFT code, 6 runs (97 atoms): 179 to 598 s each on 16 vCPUs (AMD EPYC).", "levels of the glass in our DFT code, once with HSE06 and twice with dielectric-dependent PBE0, 6 runs (97 atoms): 242 to 508 s each on 16 vCPUs (AMD EPYC, Intel Xeon).", "melt and quench of the film with PET-MAD, 16 runs (116 atoms): 1,036 to 2,234 s each on 4 vCPUs (AMD EPYC, Intel Xeon).", "relaxation of the sheet on the film with PET-MAD and D3, 16 runs (152 atoms): 264 to 747 s each on 4 vCPUs (AMD EPYC, Intel Xeon).", "r²SCAN+rVV10 relaxation of the stack in our DFT code, 16 runs (152 atoms): 82 to 581 s each on 16 vCPUs (AMD EPYC, Intel Xeon)."]}